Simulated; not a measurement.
{"material": "amorphous Al₀.₅Ti₀.₅O₁.₅N₀.₁₇ on monolayer MoS₂", "family": "amorphous insulators on monolayer channels", "design": {"channel": "MoS2", "host": "Ti", "guest": "Al", "share": 0.5, "nitrogen": 0.1}, "what": "one periodic stack of amorphous Al₀.₅Ti₀.₅O₁.₅N₀.₁₇ and monolayer MoS₂, with two interfaces", "formula": "Al24Mo12Ti24H8N8O76S24", "method": "A stack is periodic, with one perfect trigonal prismatic sheet of 12 formula units between the two faces of a film of the insulator. The film was melted and quenched alone by the learned potential PET-MAD, with every mass set to 25 u, and four hydrogens on each face, which extra anions balance (two H₂O in an oxide). Restraints kept it within 21 Å, the anions apart, and each hydrogen on an anion near its face. That potential, with D3's dispersion, laid the sheet on the film and set the stack's height. Then r²SCAN+rVV10 relaxed its atoms for up to about eight steps at Γ, and r²SCAN at one other k-point lined up the sheet and the film's middle by the potentials at their atoms. The insulator's edges are medians over 6 cells of the glass alone, which PET-MAD quenched and r²SCAN relaxed. They are from PBE0 with 1/ε∞ of exact exchange, in one snapshot of PET-MAD's zero-point and 300 K vibrations. The sheet is cut from the 2H crystal, as r²SCAN+rVV10 relaxes that. Its edges are the free sheet's in HSE06, each moved as spin–orbit coupling moves r²SCAN's. The code is our DFT code, but for the crystal, the spin–orbit shifts and the glass's ε∞, which are VASP's.", "check_against_measurements": {"summary": "This method failed its check, against 20 barriers for holes by photoemission on MoS₂ and WS₂ of one or more layers. A change of insulator was 1.31 eV off (root mean square), where 0.5 was allowed and predicting no change gives 1.28. The values were 1.0 eV off, and the worst, one each of TiO₂ and ZnO, 2.5 eV. Three changes of channel on silica were 0.95 eV off, against 0.57. Six conduction edges by internal photoemission were from 0.4 eV too low to 1.4 eV too high. These figures are from before hydrogen was tethered to the anions in the melt. The channel's gap, which the barrier for electrons subtracts, is unchecked, as are the density, the permittivity and the bonds.", "properties": {}}, "caveats": ["The barriers rest on the dipoles of the film's faces, which the potential and the assumed amount of hydrogen set, and the standard errors leave that out. The potential feels no long-range field, and nothing keeps a film unpolarised. So a stack's barriers are for the film's middle, between faces whose own can differ by 2 eV. An insulator that is grown on a sheet may meet it quite differently, and its screening of the sheet's gap isn't included.", "A stack has a gap if r²SCAN gives it over 0.3 eV at its one k-point. The others are averaged in, and the mean is unsound if they are the majority.", "By our own rule, a cell is partly crystallised if its cations' strongest Bragg peak is over half a perfect crystal's. Glassy ones have 0.15 to 0.4 of it, and some lie between.", "The hybrid's gaps of these glasses can miss those of real films by about 2 eV either way. Silica's is 9.9 eV against a measured 8.9 (Afanas'ev and Stesmans, 2000).", "The quick quench leaves defects in some films, such as molecules of water, or silicon with under four anions."], "against_photoemission": "This very pair wasn't compared. In the check's Al₂O₃ on monolayer MoS₂, the insulator's conduction edge over the channel's valence edge is 0.31 eV above one group's measured value, and the barrier for holes is 0.61 eV below one group's measured value. In the check's Al₂O₃ on multilayer MoS₂, the barrier for holes is within 0.1 eV of the median of 2 series of measurements (whose values span 0.0 eV). In the check's TiO₂ on monolayer MoS₂, the barrier for holes is within 0.1 eV of one group's measured value. In the check's TiO₂ on multilayer MoS₂, the barrier for holes is 2.49 eV above one group's measured value. Those two groups' measurements conflict by about 2.5 eV, once the calculated change with thickness is allowed for. In the check's Al₀.₅₇Hf₀.₄₃O₁.₇₂ on multilayer MoS₂, the barrier for holes is 0.18 eV below one group's measured value. In the check's Al₀.₇₁Hf₀.₂₉O₁.₆₅ on multilayer MoS₂, the barrier for holes is 0.25 eV below one group's measured value. Nitrogen moves the valence edge, and this design may miss by another amount.", "this_stack": {"electron_barrier_ev": 1.156, "hole_barrier_ev": 1.628, "r2scan_gap_at_one_k_point_ev": 2.091}, "mean_of_all_stacks": {"electron_barrier_ev": 1.05, "hole_barrier_ev": 1.733, "percent_with_a_gap": 100.0}, "partly_crystallised": false, "strongest_bragg_peak_of_the_cations": 0.254, "closest_pair_across_without_hydrogen": {"atoms": "S–O", "angstrom": 3.03}, "hydrogens_on_no_anion": 0, "oxygens_with_two_or_more_hydrogens": 0, "quench_ps": 13.8, "structure_from_learned_potential": {"lattice_angstrom": [[11.0, 0.0, 0.0], [-5.5, 9.526, 0.0], [0.0, 0.0, 24.524]], "sites_fractional": [["Mo", 0.1743, 0.6962, 0.0506], ["S", 0.841, 0.3621, 0.9884], ["S", 0.8429, 0.3635, 0.1154], ["Mo", 0.3422, 0.0298, 0.0521], ["S", 0.0065, 0.6953, 0.988], ["S", 0.0087, 0.6958, 0.1148], ["Mo", 0.1745, 0.1966, 0.0524], ["S", 0.8412, 0.8617, 0.9886], ["S", 0.8423, 0.8626, 0.1151], ["Mo", 0.3419, 0.529, 0.0525], ["S", 0.0079, 0.1949, 0.9886], ["S", 0.0066, 0.195, 0.1152], ["Mo", 0.5089, 0.8625, 0.0517], ["S", 0.1755, 0.5285, 0.9883], ["S", 0.1746, 0.5318, 0.114], ["Mo", 0.5096, 0.3626, 0.0529], ["S", 0.1752, 0.0307, 0.9897], ["S", 0.1745, 0.0298, 0.1152], ["Mo", 0.6755, 0.6944, 0.0522], ["S", 0.3434, 0.3631, 0.9893], ["S", 0.3417, 0.3626, 0.1161], ["Mo", 0.8411, 0.0284, 0.0518], ["S", 0.5082, 0.6942, 0.9894], ["S", 0.5093, 0.6968, 0.1153], ["Mo", 0.6753, 0.1956, 0.0522], ["S", 0.3428, 0.8638, 0.988], ["S", 0.3405, 0.8613, 0.114], ["Mo", 0.841, 0.5286, 0.0519], ["S", 0.5089, 0.1967, 0.989], ["S", 0.5084, 0.1952, 0.116], ["Mo", 0.0078, 0.862, 0.0519], ["S", 0.6744, 0.5276, 0.9889], ["S", 0.6761, 0.5293, 0.1161], ["Mo", 0.0076, 0.362, 0.0516], ["S", 0.6753, 0.029, 0.9885], ["S", 0.6748, 0.0285, 0.1154], ["O", 0.9537, 0.3355, 0.6753], ["Al", 0.1394, 0.0496, 0.7303], ["Ti", 0.7413, 0.9451, 0.3221], ["O", 0.0003, 0.6003, 0.7132], ["Ti", 0.8555, 0.5898, 0.4764], ["Al", 0.9295, 0.4033, 0.3867], ["Al", 0.8467, 0.1803, 0.6426], ["Ti", 0.36, 0.71, 0.781], ["Al", 0.0647, 0.4775, 0.5469], ["Ti", 0.7903, 0.182, 0.7679], ["O", 0.0178, 0.5648, 0.5997], ["O", 0.8839, 0.6917, 0.6294], ["O", 0.4513, 0.6385, 0.5515], ["O", 0.352, 0.7392, 0.4165], ["O", 0.3613, 0.8598, 0.8092], ["O", 0.9649, 0.0782, 0.2971], ["O", 0.7517, 0.4213, 0.6632], ["O", 0.1913, 0.0246, 0.3476], ["Ti", 0.1005, 0.078, 0.6085], ["O", 0.2704, 0.2511, 0.2763], ["O", 0.6564, 0.4755, 0.4513], ["O", 0.0332, 0.6423, 0.8241], ["O", 0.8032, 0.3812, 0.768], ["O", 0.1293, 0.8905, 0.757], ["Al", 0.5778, 0.3899, 0.5218], ["O", 0.9492, 0.3709, 0.3107], ["O", 0.6256, 0.1154, 0.7986], ["N", 0.5658, 0.785, 0.3298], ["O", 0.6138, 0.7244, 0.4448], ["O", 0.738, 0.3171, 0.3654], ["O", 0.2997, 0.8499, 0.3194], ["O", 0.2565, 0.4884, 0.3062], ["O", 0.296, 0.4011, 0.8277], ["O", 0.6502, 0.7181, 0.8789], ["Al", 0.6333, 0.1415, 0.3886], ["Al", 0.3078, 0.4132, 0.249], ["Al", 0.7659, 0.2624, 0.2998], ["N", 0.2004, 0.5418, 0.7491], ["O", 0.1911, 0.2141, 0.7609], ["O", 0.2272, 0.2332, 0.5736], ["O", 0.9119, 0.2589, 0.426], ["N", 0.9517, 0.9301, 0.7092], ["Ti", 0.273, 0.5987, 0.67], ["O", 0.4253, 0.7942, 0.2278], ["Al", 0.2831, 0.9446, 0.3723], ["Ti", 0.5655, 0.5908, 0.7134], ["O", 0.3049, 0.7506, 0.6137], ["N", 0.7301, 0.8776, 0.248], ["O", 0.5633, 0.3541, 0.5959], ["O", 0.3931, 0.5422, 0.6776], ["Ti", 0.2825, 0.8191, 0.2493], ["O", 0.4405, 0.0352, 0.6161], ["O", 0.3581, 0.6502, 0.8649], ["Al", 0.0529, 0.8144, 0.8208], ["O", 0.1935, 0.4751, 0.5981], ["Ti", 0.3657, 0.746, 0.5466], ["O", 0.8133, 0.9508, 0.3928], ["O", 0.9256, 0.0853, 0.6135], ["Ti", 0.0313, 0.2033, 0.4565], ["O", 0.3737, 0.1358, 0.822], ["Ti", 0.1475, 0.1481, 0.3276], ["O", 0.1251, 0.5032, 0.3926], ["O", 0.8988, 0.4026, 0.5128], ["Ti", 0.1079, 0.9144, 0.4862], ["Al", 0.8011, 0.2194, 0.4995], ["N", 0.4067, 0.7948, 0.7056], ["O", 0.449, 0.0597, 0.4007], ["O", 0.4948, 0.6393, 0.7823], ["Al", 0.7746, 0.0034, 0.5666], ["O", 0.2813, 0.972, 0.2205], ["O", 0.8337, 0.0482, 0.7874], ["Ti", 0.5821, 0.1931, 0.5913], ["O", 0.875, 0.759, 0.4525], ["O", 0.6887, 0.0873, 0.3275], ["Al", 0.599, 0.8979, 0.6843], ["O", 0.1245, 0.6386, 0.2425], ["Al", 0.536, 0.537, 0.4488], ["O", 0.402, 0.0426, 0.7213], ["Ti", 0.3987, 0.3161, 0.8001], ["O", 0.155, 0.2602, 0.3874], ["Al", 0.9332, 0.4772, 0.6593], ["O", 0.7452, 0.5432, 0.543], ["Ti", 0.9625, 0.7657, 0.699], ["O", 0.4116, 0.5247, 0.3996], ["O", 0.0326, 0.0255, 0.4637], ["O", 0.0732, 0.9262, 0.566], ["O", 0.7192, 0.0844, 0.6954], ["O", 0.6649, 0.8041, 0.7191], ["O", 0.9889, 0.3249, 0.7957], ["O", 0.8928, 0.818, 0.8192], ["O", 0.7229, 0.2853, 0.2362], ["O", 0.1695, 0.9394, 0.8675], ["O", 0.544, 0.213, 0.5177], ["O", 0.6282, 0.8797, 0.6143], ["O", 0.199, 0.6269, 0.5076], ["O", 0.5231, 0.4329, 0.8518], ["Al", 0.7169, 0.5272, 0.615], ["Ti", 0.5404, 0.7324, 0.2548], ["O", 0.4742, 0.5481, 0.2358], ["Al", 0.709, 0.4477, 0.7329], ["O", 0.7737, 0.6354, 0.7293], ["Ti", 0.28, 0.4053, 0.5486], ["Al", 0.1601, 0.3564, 0.7796], ["Ti", 0.8251, 0.8856, 0.7654], ["O", 0.4415, 0.4266, 0.5046], ["O", 0.6233, 0.6137, 0.6337], ["N", 0.7419, 0.1639, 0.579], ["Al", 0.4428, 0.0354, 0.7895], ["O", 0.8582, 0.0857, 0.5014], ["Al", 0.4904, 0.7165, 0.3951], ["Al", 0.0378, 0.7437, 0.5896], ["Al", 0.6158, 0.7252, 0.5846], ["Al", 0.2402, 0.4436, 0.376], ["O", 0.2873, 0.0244, 0.4894], ["O", 0.1507, 0.3883, 0.2162], ["Ti", 0.0057, 0.5092, 0.7767], ["Al", 0.4644, 0.0546, 0.4769], ["O", 0.0281, 0.7171, 0.5159], ["O", 0.7488, 0.8393, 0.5379], ["O", 0.9484, 0.5562, 0.4207], ["Ti", 0.1708, 0.6656, 0.4351], ["Ti", 0.811, 0.8812, 0.46], ["N", 0.1322, 0.3526, 0.501], ["Ti", 0.4851, 0.5782, 0.8537], ["O", 0.4519, 0.9082, 0.5135], ["N", 0.5258, 0.4113, 0.7405], ["O", 0.2077, 0.099, 0.6642], ["O", 0.1366, 0.8268, 0.6522], ["Ti", 0.1042, 0.4761, 0.2654], ["O", 0.653, 0.1191, 0.4571], ["O", 0.1632, 0.8277, 0.4216], ["Ti", 0.3282, 0.9133, 0.6692], ["H", 0.6439, 0.2212, 0.2148], ["H", 0.2809, 0.049, 0.2391], ["H", 0.8014, 0.8889, 0.2193], ["H", 0.964, 0.0932, 0.2584], ["H", 0.7461, 0.7477, 0.8669], ["H", 0.2708, 0.6082, 0.8847], ["H", 0.143, 0.9524, 0.9034], ["H", 0.2858, 0.0612, 0.8452]]}, "structure_after_r2scan": {"lattice_angstrom": [[11.0, 0.0, 0.0], [-5.5, 9.526, 0.0], [0.0, 0.0, 24.524]], "sites_fractional": [["Mo", 0.1906, 0.7415, 0.0473], ["S", 0.8567, 0.4076, 0.9838], ["S", 0.8573, 0.4073, 0.1116], ["Mo", 0.3573, 0.0744, 0.0473], ["S", 0.0228, 0.7401, 0.984], ["S", 0.0242, 0.7414, 0.1114], ["Mo", 0.1895, 0.2416, 0.0471], ["S", 0.8565, 0.9064, 0.9835], ["S", 0.8577, 0.9081, 0.1109], ["Mo", 0.3569, 0.5748, 0.0483], ["S", 0.0229, 0.2412, 0.9832], ["S", 0.022, 0.2394, 0.1106], ["Mo", 0.5238, 0.9077, 0.0475], ["S", 0.1903, 0.5743, 0.9842], ["S", 0.1895, 0.575, 0.1114], ["Mo", 0.5237, 0.4076, 0.0478], ["S", 0.1904, 0.0756, 0.9843], ["S", 0.1904, 0.0754, 0.1109], ["Mo", 0.6905, 0.7401, 0.0477], ["S", 0.3582, 0.41, 0.9838], ["S", 0.3555, 0.4063, 0.1113], ["Mo", 0.8566, 0.074, 0.0468], ["S", 0.5235, 0.7406, 0.9848], ["S", 0.5247, 0.7415, 0.1116], ["Mo", 0.6905, 0.241, 0.0476], ["S", 0.3574, 0.9077, 0.9833], ["S", 0.3579, 0.908, 0.1107], ["Mo", 0.857, 0.5738, 0.0479], ["S", 0.524, 0.2416, 0.9838], ["S", 0.5235, 0.2403, 0.1114], ["Mo", 0.0237, 0.9076, 0.0475], ["S", 0.6906, 0.5734, 0.9843], ["S", 0.6904, 0.5738, 0.1118], ["Mo", 0.0231, 0.4073, 0.0475], ["S", 0.6897, 0.0742, 0.9835], ["S", 0.6907, 0.0741, 0.1111], ["O", 0.9503, 0.3276, 0.6761], ["Al", 0.1317, 0.0408, 0.7331], ["Ti", 0.737, 0.9294, 0.3218], ["O", 0.9968, 0.5942, 0.7186], ["Ti", 0.8541, 0.5794, 0.4778], ["Al", 0.9251, 0.3885, 0.387], ["Al", 0.8425, 0.1701, 0.6447], ["Ti", 0.3508, 0.6987, 0.7841], ["Al", 0.0545, 0.483, 0.5516], ["Ti", 0.7864, 0.1676, 0.7717], ["O", 0.013, 0.5627, 0.6058], ["O", 0.8777, 0.6889, 0.6332], ["O", 0.4462, 0.6283, 0.5525], ["O", 0.3526, 0.7209, 0.4177], ["O", 0.3544, 0.8511, 0.811], ["O", 0.9557, 0.0347, 0.2953], ["O", 0.7516, 0.4219, 0.669], ["O", 0.2024, 0.0238, 0.3489], ["Ti", 0.0974, 0.0735, 0.6084], ["O", 0.263, 0.2358, 0.2688], ["O", 0.6586, 0.4607, 0.4532], ["O", 0.0343, 0.6358, 0.8283], ["O", 0.7998, 0.374, 0.7724], ["O", 0.1273, 0.8842, 0.7595], ["Al", 0.5816, 0.3786, 0.524], ["O", 0.9423, 0.3493, 0.311], ["O", 0.6212, 0.1048, 0.8012], ["N", 0.5648, 0.7675, 0.3292], ["O", 0.6153, 0.7086, 0.4441], ["O", 0.7342, 0.3012, 0.3665], ["O", 0.2995, 0.8396, 0.3216], ["O", 0.2602, 0.474, 0.3075], ["O", 0.2924, 0.3917, 0.8313], ["O", 0.6465, 0.7118, 0.8747], ["Al", 0.6332, 0.1262, 0.391], ["Al", 0.3048, 0.4047, 0.2472], ["Al", 0.759, 0.2447, 0.3005], ["N", 0.1939, 0.5301, 0.7515], ["O", 0.1878, 0.2056, 0.7643], ["O", 0.2244, 0.2251, 0.5722], ["O", 0.9083, 0.2481, 0.4282], ["N", 0.9421, 0.9187, 0.7156], ["Ti", 0.2701, 0.5918, 0.6736], ["O", 0.4062, 0.7791, 0.2277], ["Al", 0.2824, 0.9341, 0.3742], ["Ti", 0.5558, 0.5792, 0.7144], ["O", 0.2961, 0.7336, 0.6154], ["N", 0.7137, 0.8713, 0.2449], ["O", 0.5696, 0.3394, 0.598], ["O", 0.3824, 0.5252, 0.6778], ["Ti", 0.2653, 0.8039, 0.2521], ["O", 0.4333, 0.0165, 0.616], ["O", 0.3496, 0.6403, 0.8648], ["Al", 0.0568, 0.8082, 0.8241], ["O", 0.1778, 0.4536, 0.5894], ["Ti", 0.3554, 0.7293, 0.5473], ["O", 0.8081, 0.9434, 0.3948], ["O", 0.9223, 0.0751, 0.616], ["Ti", 0.0307, 0.1836, 0.4502], ["O", 0.3722, 0.1278, 0.8231], ["Ti", 0.1452, 0.1308, 0.3214], ["O", 0.1217, 0.4913, 0.388], ["O", 0.8982, 0.3873, 0.516], ["Ti", 0.1045, 0.8989, 0.4879], ["Al", 0.8063, 0.2066, 0.4991], ["N", 0.4026, 0.7812, 0.7073], ["O", 0.4485, 0.0445, 0.403], ["O", 0.4789, 0.6201, 0.7824], ["Al", 0.7729, 0.9911, 0.5681], ["O", 0.2429, 0.9419, 0.2207], ["O", 0.824, 0.0317, 0.7929], ["Ti", 0.5764, 0.1737, 0.5902], ["O", 0.8748, 0.7457, 0.4531], ["O", 0.6845, 0.0705, 0.3294], ["Al", 0.5982, 0.8862, 0.687], ["O", 0.1096, 0.6246, 0.2502], ["Al", 0.5372, 0.5215, 0.4492], ["O", 0.402, 0.0324, 0.7219], ["Ti", 0.3955, 0.3079, 0.8021], ["O", 0.1394, 0.2393, 0.3787], ["Al", 0.9296, 0.4705, 0.6648], ["O", 0.7467, 0.5338, 0.5456], ["Ti", 0.9569, 0.7572, 0.7034], ["O", 0.4108, 0.5058, 0.4], ["O", 0.0285, 0.0062, 0.4621], ["O", 0.0698, 0.919, 0.5673], ["O", 0.7186, 0.0729, 0.6986], ["O", 0.6575, 0.7886, 0.7229], ["O", 0.984, 0.3124, 0.7983], ["O", 0.8964, 0.8106, 0.8245], ["O", 0.7065, 0.264, 0.238], ["O", 0.1707, 0.9336, 0.8718], ["O", 0.5376, 0.1988, 0.5179], ["O", 0.6281, 0.8667, 0.6173], ["O", 0.19, 0.6126, 0.5065], ["O", 0.52, 0.4253, 0.8539], ["Al", 0.715, 0.5177, 0.6177], ["Ti", 0.527, 0.7223, 0.2536], ["O", 0.4691, 0.5429, 0.232], ["Al", 0.7069, 0.4429, 0.738], ["O", 0.7694, 0.6298, 0.7349], ["Ti", 0.2766, 0.3934, 0.5428], ["Al", 0.1561, 0.3468, 0.7836], ["Ti", 0.816, 0.8681, 0.7721], ["O", 0.4504, 0.4213, 0.5077], ["O", 0.6149, 0.5985, 0.635], ["N", 0.7368, 0.1485, 0.5804], ["Al", 0.4395, 0.026, 0.7905], ["O", 0.8627, 0.0745, 0.5033], ["Al", 0.4901, 0.6983, 0.3949], ["Al", 0.0309, 0.7404, 0.5933], ["Al", 0.6107, 0.7126, 0.5857], ["Al", 0.2364, 0.4254, 0.3781], ["O", 0.2842, 0.0087, 0.4903], ["O", 0.1502, 0.3917, 0.2164], ["Ti", 0.9998, 0.4994, 0.7817], ["Al", 0.4622, 0.0395, 0.4783], ["O", 0.0236, 0.7056, 0.5204], ["O", 0.7435, 0.8265, 0.5386], ["O", 0.9472, 0.5404, 0.4234], ["Ti", 0.17, 0.6509, 0.433], ["Ti", 0.8087, 0.8691, 0.4607], ["N", 0.1627, 0.3392, 0.4828], ["Ti", 0.477, 0.5667, 0.8545], ["O", 0.447, 0.8937, 0.5159], ["N", 0.5206, 0.4015, 0.7422], ["O", 0.1954, 0.0914, 0.6665], ["O", 0.1326, 0.8201, 0.6553], ["Ti", 0.1037, 0.4661, 0.2706], ["O", 0.6519, 0.1042, 0.4598], ["O", 0.1598, 0.8122, 0.4219], ["Ti", 0.3241, 0.9013, 0.6706], ["H", 0.6301, 0.1905, 0.2179], ["H", 0.2686, 0.0375, 0.2287], ["H", 0.7774, 0.8818, 0.2129], ["H", 0.9506, 0.0306, 0.2559], ["H", 0.7438, 0.7331, 0.8691], ["H", 0.3425, 0.7019, 0.8911], ["H", 0.1287, 0.962, 0.8998], ["H", 0.2865, 0.0551, 0.8472]]}, "definitions": "The barrier for holes is the channel's valence edge less the insulator's, and that for electrons is the insulator's conduction edge less the channel's. By our own rule, the glass's valence edge passes over one filled level for every 20 anions, which in oxides usually puts it 0.2 to 0.7 eV under the highest, and with nitrogen can put it further. Its conduction edge passes over up to as many empty levels that are spread over fewer than ten atoms.", "run_times": ["r²SCAN and HSE06 on the channel in our DFT code, 2 runs (3 to 12 atoms): 8 to 30 s each on 16 vCPUs (AMD EPYC, Intel Xeon).", "melt, quench and vibrations of the glass with PET-MAD, 6 runs (112 atoms): 2,227 to 2,305 s each on 4 vCPUs (AMD EPYC).", "r²SCAN relaxation of the glass in our DFT code, 6 runs (112 atoms): 220 to 938 s each on 16 vCPUs (AMD EPYC).", "levels of the glass in our DFT code, once with HSE06 and twice with dielectric-dependent PBE0, 6 runs (112 atoms): 280 to 652 s each on 16 vCPUs (AMD EPYC).", "melt and quench of the film with PET-MAD, 16 runs (140 atoms): 2,239 to 4,542 s each on 4 vCPUs (AMD EPYC).", "relaxation of the sheet on the film with PET-MAD and D3, 16 runs (176 atoms): 409 to 1,082 s each on 4 vCPUs (AMD EPYC).", "r²SCAN+rVV10 relaxation of the stack in our DFT code, 16 runs (176 atoms): 71 to 265 s each on 16 vCPUs (AMD EPYC, Intel Xeon)."]}